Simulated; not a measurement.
{"formula": "CrRu5", "space_group": "Amm2", "property": "magnetocrystalline anisotropy and orbital moments", "method": {"name": "r²SCAN with spin–orbit coupling, in the projected form, by second variation, summed by tetrahedra", "program": "dft", "known_error": "On 20 ferromagnetic metals in our tests, given their measured structures and orders, it had the measured easy direction for 16 and the anisotropy constant within a factor of two for 10, but another order can reverse its sign. r²SCAN has no unique form for spins that can tilt. On 60 random magnets with small cells, in the DFT code but with smearing, older PAW data and coarser k-meshes, the spin–orbit part in its multicollinear form, which we trust less, differed from the projected form's by a median of 21%, and had the other sign for 6. In the projected form, second variation came within 10% of self-consistent runs for 56 of the 58 of those that had both."}, "notes": ["The anisotropy is for 0 K, and includes the dipolar energy. We haven't tested the orbital moments against measurements.", "An element's sites are numbered as they come in the structure.", "The remaining notes are on the crystal's structure and ground state.", "r²SCAN puts the magnetic metals Cr, Fe and Co too low in energy beside many of their compounds, so one that has been made can seem unstable, most of all where that element is among its competing phases.", "r²SCAN can give a metal moments that are too large, or that the real one lacks, and can choose the wrong order."], "caution": "Some of these results are doubtful; see the notes after them.", "structure": {"cell": {"a": 4.254, "b": 2.703, "c": 13.961}, "sites": [["Cr", "2a", 0, 0, 0], ["Ru", "2a", 0, 0, 0.3335], ["Ru", "2a", 0, 0, 0.6659], ["Ru", "2b", 0.5, 0, 0.11], ["Ru", "2b", 0.5, 0, 0.4473], ["Ru", "2b", 0.5, 0, 0.7794]], "relaxed_in": "r²SCAN", "starting_structure": "a calculated one from the Alexandria database"}, "values": {"anisotropy_constant_MJ_per_m3": 0.12, "anisotropy_energy_meV_per_magnetic_atom": 0.062, "easy_axis": "[0 0.20 1]", "hard_axis": "a", "direction_is_clear_of_the_k_point_error": true, "orbital_moments_μB": {"spins along [0 0.20 1]": {"Cr": 0.008, "Ru2": 0.0}, "spins along [0 1 −0.01]": {"Cr": 0.011, "Ru2": 0.003}}}, "ground_state": {"method": "r²SCAN", "program": "dft", "energy_above_hull_meV_per_atom": 41, "magnetic_order": "antiferromagnetic"}, "notes_on_the_results": {"notes": ["In the calculated order, spins are opposed in all of the Cr–Cr pairs at 2.70 Å. The real crystal's pattern can be another.", "Spin–orbit coupling is added to the collinear state by second variation. In r²SCAN the spin moments within atomic spheres are Cr ±2.24, Ru1 ±0.04, Ru2 ±0.04 μB.", "The easiest direction is [0 0.20 1]. Spins along [0 1 −0.01] cost 0.062 meV per magnetic atom more, and along a, the hardest, 0.136. The barrier between the first two is K = 0.124 MJ/m³, to within about 0.029 from the k-points and how they are summed. The order has less symmetry than the crystal, and this is for the domain whose spins are reversed by the shortest step along [0 1 −1] and kept by that along [011].", "In meV per magnetic atom, the energy along [0 1 −0.01] less that along [0 0.20 1] is made of +0.047 from spin–orbit coupling in second variation with smearing, −0.023 from removing the smearing and +0.038 from the dipolar fields between the atoms (without a sample's shape). Half the change in each element's spin–orbit energy is Cr −0.062, Ru +0.103. That splits what two elements cause together equally between them, and would add up to the first part if second order were exact.", "Orbital moments are means over a site's atoms, projected on orthogonalised (Löwdin) atomic orbitals, in second variation, and positive where parallel to the atom's spin.", "The elements' parts nearly cancel, so second variation may be far off a self-consistent result.", "The dipolar part is summed over the spin density of the run without spin–orbit coupling. It leaves out each atom's field on itself, taking an atom to be all the points that lie nearest to it. With touching spheres as the atoms, it would be +0.0381 meV per magnetic atom, in place of +0.0376.", "In its projected form, r²SCAN sees the spin density only along the direction that is being tested, so a tilt of the spins away from that direction has no exchange field.", "The finest k-mesh has 1,920 points. The directions' energies are summed on it by tetrahedra, which have no smearing but converge more slowly with the k-mesh. The density, the spin and orbital moments and the elements' shares have a Gaussian smearing of 0.1 eV. The PAW data and the cutoff, of 528 eV, are the defaults of the DFT code.", "The remaining notes are on the crystal's structure and ground state.", "Another structure of this formula, one from Alexandria in space group Cm, lies 7 meV per atom below the crystal."]}, "run_times": {"this_property": ["r²SCAN single point (12 atoms, 240 k-points, spin-polarised): 47 s on 8 vCPUs (Intel Xeon).", "NumPy and SciPy, dipolar sum over the spin density: 6 s on 8 vCPUs (Intel Xeon).", "r²SCAN single point with force-theorem magnetic anisotropy, continued from the converged state (12 atoms, 240 k-points, 1,920-point k-mesh for the non-self-consistent bands, spin-polarised): 8.7 min on 8 vCPUs (Intel Xeon).", "Together these used 77 vCPU-minutes."]}}